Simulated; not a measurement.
{"formula": "Y2TiFeSi2", "space_group": "P-4m2", "property": "orbital make-up of the electronic states", "method": {"name": "r²SCAN, with Löwdin's projections of the states", "program": "our DFT code", "known_error": "In our tests on 61 crystals, our DFT code and VASP agreed within 0.05 eV on a centre and 1 point on a share nine times in ten, but another choice of orbitals often changes a share by 10 to 60% of itself, and typically moves a centre by 0.1 eV, or by 0.3 for an early metal's d and 0.7 for a metal's p."}, "notes": ["Our DFT code projects the states on free atoms' orbitals, made orthogonal by Löwdin's method, and our own script averages over energy, so counts and shares are approximate.", "The remaining notes are on the crystal's structure and ground state.", "r²SCAN puts the magnetic metals Cr, Fe and Co too low in energy beside many of their compounds, so one that has been made can seem unstable, most of all where that element is among its competing phases.", "r²SCAN can give a metal moments that are too large, or that the real one lacks, and can choose the wrong order."], "caution": "The crystal's structure or ground state is in some doubt; see the notes after the results.", "structure": {"cell": {"a": 3.955, "c": 7.446}, "sites": [["Y", "2g", 0, 0.5, 0.3453], ["Ti", "1a", 0, 0, 0], ["Fe", "1b", 0.5, 0.5, 0], ["Si", "2g", 0, 0.5, 0.7766]], "relaxed_in": "r²SCAN", "starting_structure": "a calculated one from the Open Quantum Materials Database"}, "values": {"filled_shells": null, "shares_at_the_fermi_level_percent": null}, "ground_state": {"method": "r²SCAN", "program": "our DFT code", "energy_above_hull_meV_per_atom": 55, "magnetic_order": "ferrimagnetic", "kind_of_order_is_decided_in_this_method": false}, "notes_on_the_results": {"notes": ["A run for this analysis departs from the ground state's: a moment differs by 0.26 μB. So one of the two isn't converged, or they are in different states. For that reason its figures, which follow, don't count as the crystal's values. Filled states per atom, of the shells that this analysis covers, with their centre, and in brackets their mean energies around the 10% and the 90% mark: Y 4d, 2.1 electrons at −1.94 eV (−6.11 to −0.24); Ti 3d, 2.9 electrons at −1.69 eV (−4.55 to −0.33); Fe 3d, 6.7 electrons at −2.64 eV (−3.97 to −0.76); Si 3p, 3.3 electrons at −2.53 eV (−4.29 to −1.00). Energies are from the Fermi level, and states are counted down to −12 eV, or −17 for Y 4d, Ti 3d and Si 3p. A shell may have gaps between its marks, and a little weight in a distant band can pull either one far out. The d shell of Y is wide enough to take in part of its neighbours' states, so its count can be too high.", "A run for this analysis departs from the ground state's: a moment differs by 0.26 μB. So one of the two isn't converged, or they are in different states. For that reason its figures, which follow, don't count as the crystal's values. States at the Fermi level, per eV and per atom of each element: Y 4d 0.755, Ti 3d 0.925, Fe 3d 0.581 and Si 3p 0.153. So the states there are 41% Y 4d, 25% Ti 3d, 16% Fe 3d, 8% Si 3p and 9% in other orbitals. The d shell of Y is wide enough to take in part of its neighbours' states, so its share can be too high. All the states, of both spins, per eV and atom: 0.609 at the Fermi level. Below it they average 0.697 over 0.3 eV and 0.794 over 1.5 eV, and above it 0.494 and 0.751. Within 1.5 eV of the Fermi level, and averaged over about 0.1 eV, that density is highest (1.24) at the upper end of that range. It is lowest (0.43) at +0.25 eV.", "The remaining notes are on the crystal's structure and ground state.", "The magnetic order is undecided, since the lowest states are too close to rank with confidence.", "A distortion to a lower symmetry shifts atoms by up to 0.02 Å, which is averaged out in the structure that is given."]}, "run_times": {"this_property": ["Our DFT code, r²SCAN single point with density of states, 2 runs (24 atoms, 867-point k-mesh for the density of states, spin-polarised): 3.2 min (243 k-points) and 4.2 min (588 k-points) on 16 vCPUs (AMD EPYC)."]}}